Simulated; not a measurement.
{"formula": "Y2HfCo9", "space_group": "R-3m", "property": "relaxed structure and formation energy", "method": {"name": "r²SCAN", "program": "dft", "known_error": "On magnetic metals in our tests, it missed measured formation enthalpies by 0.08 eV per atom and volumes by 2% on average. Its competing phases and elements may have used any of our builds. Put on one zero, their energies agreed within 0.13 meV per atom in nine of ten, but about one magnetic run in fifty ended in another state."}, "notes": ["A learned potential took the relaxation's first steps, and DFT finished it. No distortion of lower symmetry was looked for, except any that an order of spins or orbitals brings, so the crystal may be unstable against one.", "The values with spin–orbit coupling rest on a further run, with no atom moved and the spins started along c. All the others leave it out.", "The hull is built from a list of measured and predicted phases of these elements, in the same method. Most of those were relaxed by a learned potential and then loosely by DFT, which in a few left the potential's cell as it was.", "In our tests the cohesive energies of 22 transition metals missed by 0.4 eV per atom on average, and a compound carries its elements' errors in proportion.", "The states at the Fermi level are averaged over about 0.1 eV.", "A label such as Co1 counts that element's sites, in the structure's order.", "The formation energy is relative to hcp Y (ferromagnetic in r²SCAN, unlike the real metal; the moments lower that metal by about 40 meV per Y atom), hcp Hf and ferromagnetic fcc Co (lower in r²SCAN than its usual form).", "Our list of phases has no other structure of this formula, so none was compared.", "r²SCAN puts the magnetic metals Cr, Fe and Co too low in energy beside many of their compounds, so one that has been made can seem unstable, most of all where that element is among its competing phases. In our tests, the formation energies of CoSb, Co₂P, Zr₂Co, HfCo₂, FeGe, FeSi and Cr₃Si lay about 0.1 to 0.2 eV per atom above measured ones, but those of Pt's alloys with Cr or Fe (CrPt₃, FePt, FePt₃ and Fe₃Pt) lay about as far below.", "r²SCAN can give a metal moments that are too large, or that the real one lacks, and can choose the wrong order."], "values": {"formation_energy_eV_per_atom": -0.071, "energy_above_hull_meV_per_atom": 99, "cohesive_energy_eV_per_atom": 4.83, "band_gap_eV": 0.0, "states_at_fermi_level_per_eV_per_atom": 1.13, "unenhanced_sommerfeld_coefficient_mJ_per_K2_per_mol_of_atoms": 2.66, "density_g_per_cm3": 8.72, "volume_Å3_per_atom": 14.07, "magnetic_order": "ferromagnetic", "kind_of_order_is_decided_in_this_method": true, "net_moment_μB_per_formula_unit": 11.8, "formation_energy_with_spin_orbit_eV_per_atom": -0.072, "band_gap_with_spin_orbit_eV": 0.0, "states_at_fermi_level_with_spin_orbit_per_eV_per_atom": 1.09, "dimensions_of_bonding": 3, "is_polar": false, "nearest_neighbours_Å": {"Co–Co": 2.35, "Hf–Co": 2.83, "Y–Co": 2.87}, "neighbours": {"Y": "12 Co (6 at 2.87, 3 at 2.90 and 3 at 3.11 Å), 3 Y at 3.10 Å and 1 Hf at 3.43 Å", "Hf": "18 Co (6 at 2.83 and 12 at 3.13 Å) and 2 Y at 3.43 Å", "Co1": "6 Co at 2.53 Å and 6 Y at 2.90 Å [icosahedron]", "Co2": "9 Co (3 at 2.35, 3 at 2.46 and 3 at 2.83 Å) and 3 Hf at 2.83 Å", "Co3": "7 Co at 2.35 to 2.53 Å, 3 Y (2 at 2.87 and 1 at 3.11 Å) and 2 Hf at 3.13 Å [icosahedron]"}, "lowest_mixture_of_other_formulas": [{"formula": "Y3Co8", "space_group": "Im-3m", "share_of_atoms": 0.611, "formation_energy_eV_per_atom": -0.14, "structure_is_by_analogy": true}, {"formula": "Hf6Co23", "space_group": "Fm-3m", "share_of_atoms": 0.379, "formation_energy_eV_per_atom": -0.211, "structure_is_from": "the Materials Project"}, {"formula": "HfCo", "space_group": "Pm-3m", "share_of_atoms": 0.01, "formation_energy_eV_per_atom": -0.412, "structure_is_from": "the Materials Project"}], "energy_above_that_mixture_meV_per_atom": 99}, "structure": {"cell": {"a": 4.899, "c": 24.362}, "sites": [["Y", "6c", 0, 0, 0.1407], ["Hf", "3a", 0, 0, 0], ["Co", "3b", 0, 0, 0.5], ["Co", "6c", 0, 0, 0.3294], ["Co", "18h", 0.1711, 0.8289, 0.2537]], "relaxed_in": "r²SCAN", "before_relaxation": {"source": "a calculated one from the Alexandria database", "space_group": "R-3m", "cell": {"a": 4.877, "c": 24.564}, "sites": [["Y", "6c", 0, 0, 0.1387], ["Hf", "3a", 0, 0, 0], ["Co", "3b", 0, 0, 0.5], ["Co", "6c", 0, 0, 0.3341], ["Co", "18h", 0.1663, 0.8337, 0.2539]]}}, "run_times": {"relaxation_and_ground_state": ["The learned potential PET-OMat, first guess at the structure, which DFT may not use (12 atoms): 7 s on 4 vCPUs (Intel Xeon).", "r²SCAN single point, 2 runs (12 atoms, spin-polarised): 30 s (64 k-points) and 54 s (256 k-points, light settings) on 4 vCPUs (AMD EPYC).", "r²SCAN relaxation, 6 runs (spin-polarised): from 18 s (12 atoms, 256 k-points, 7 steps) to 70 s (24 atoms, 128 k-points, 8 steps) on 16 vCPUs (AMD EPYC), summing to 3.4 min.", "r²SCAN single point, 8 runs (12 atoms): from 11 s (64 k-points, spin-polarised) to 52 s (256 k-points, spin-polarised, light settings) on 4 vCPUs (AMD EPYC), summing to 3.7 min.", "r²SCAN single point, 9 runs (spin-polarised): from 10 s (12 atoms, 500 k-points) to 54 s (24 atoms, 289 k-points) on 16 vCPUs (AMD EPYC), summing to 4.5 min.", "r²SCAN single point with band energies (12 atoms, 500 k-points, bands at 150 k-points, spin-polarised): 25 s on 16 vCPUs (AMD EPYC).", "r²SCAN single point with density of states (12 atoms, 108 k-points, 864-point k-mesh for the density of states, spin-polarised): 40 s on 16 vCPUs (Intel Xeon).", "r²SCAN+SOC single point with density of states (12 atoms, 108 k-points, 864-point k-mesh for the density of states): 28 s on 16 vCPUs (AMD EPYC).", "Together these used 2.9 vCPU-hours."]}}